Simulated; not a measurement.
{"formula": "SnGeS2", "space_group": "Pmc2_1", "property": "band gap", "method": {"name": "HSE06, without phonons or spin–orbit coupling, but for the values that name the coupling", "program": "dft", "known_error": "In our tests on 150 semiconductors to which it gave 1 to 4 eV, HSE06 missed the measured gap by 0.3 eV on average, and was up to about 1 eV too narrow in ionic ones."}, "notes": ["HSE06's band edges were sought on its k-mesh, at points where the ground state's bands lie at or near their edges, and where its own levels pointed to a narrower gap. So a place that symmetry doesn't fix is usually taken from those bands, and is only rough.", "The change that spin–orbit coupling makes to the gap is from HSE06 made self-consistent with it.", "Coordinates of k are in the reciprocal axes of the conventional cell."], "structure": {"cell": {"a": 3.777, "b": 4.446, "c": 10.802}, "sites": [["Sn", "2a", 0, 0.1217, 0], ["Ge", "2b", 0.5, 0.3877, 0.2381], ["S", "2a", 0, 0.262, 0.7571], ["S", "2b", 0.5, 0.273, 0.4552]], "relaxed_in": "r²SCAN+rVV10", "starting_structure": "a calculated one from the Open Quantum Materials Database"}, "values": {"band_gap_eV": 1.3, "gap_type": "indirect", "valence_top_at": "zone-boundary point k = (0, 0.5, 0)", "conduction_bottom_at": "near k = (0.5, 0.11, 0)", "least_direct_gap_eV": 1.74, "least_direct_gap_at": "zone-boundary point k = (0, 0.5, 0)", "band_gap_with_spin_orbit_eV": 1.28, "least_direct_gap_with_spin_orbit_eV": 1.72}, "ground_state": {"method": "r²SCAN+rVV10", "program": "dft", "energy_above_hull_meV_per_atom": 20, "band_gap_eV": 1.05, "band_gap_with_spin_orbit_eV": 1.03, "magnetic_order": "none"}, "run_times": {"this_property": ["HSE06 single point with band energies, 2 runs (8 atoms): 10 s (30 k-points, bands at 2 k-points) and 1.7 min (108 k-points, bands at 5 k-points) on 16 vCPUs.", "HSE06+SOC single point with band energies (8 atoms, 30 k-points, bands at 2 k-points): 84 s on 16 vCPUs (AMD EPYC).", "Together these used 52 vCPU-minutes."]}}